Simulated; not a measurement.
{"formula": "Cr2IrTe6", "space_group": "C2/m", "property": "one free layer's structure and bands, and the energy to peel it off the crystal", "method": {"name": "r²SCAN+rVV10", "program": "dft", "known_error": "Layers with moments or a Hubbard U are all but untested against measurement, and in our tests of r²SCAN+rVV10 on others its exfoliation energies lay within the wide scatter of measurements for three crystals and 35% under the one measurement for a fourth, and of gapless layers only graphene has been compared, whose work function it put 0.3 eV too low."}, "notes": ["Energies are for each Å² that the layer has in the crystal.", "The layer's values leave out spin–orbit coupling.", "The free layer keeps the order of spins that it has within the crystal, though the crystal as a whole is antiferromagnetic, and no other was tried.", "r²SCAN can give a metal moments that the real one lacks, so the layer's may be false, and so may the bands that it has with them.", "The shortest contact between the crystal's layers is Te–Te.", "The layer was relaxed with about 14 Å of vacuum between its images, keeping its symmetry, and wasn't tested for distortions or unstable vibrations. Its cell is converged to about 0.3% by its stress, with any steps made between relaxations in fixed cells.", "The space group and the ground state are the bulk crystal's, as are the sizes of the errors in the later notes, though their warnings about the method hold for the layer too.", "The remaining notes are on the crystal's structure and ground state.", "r²SCAN+rVV10 can give a metal moments that are too large, or that the real one lacks, and can choose the wrong order."], "caution": "Some of these results are doubtful; see the notes after them.", "values": {"exfoliation_energy_meV_per_Å2": 28.5, "exfoliation_energy_meV_per_atom": 124, "exfoliation_energy_without_relaxing_the_layer_meV_per_Å2": 38.4, "layer_band_gap_eV": 0.0, "layer_states_at_fermi_level_per_eV_per_atom": 0.43, "layer_work_function_eV": 5.38, "layer_magnetic_order": "ferromagnetic", "layer_net_moment_μB_per_formula_unit": 5.12, "layer_thickness_between_outermost_nuclei_Å": 3.36, "layer_strain_when_freed_percent": {"least": -5.6, "greatest": -4.6}, "layer_spacing_in_the_crystal_Å": 5.86, "shortest_contact_between_layers_Å": 3.6}, "structure": {"free_layer": {"layer_group_in_its_standard_setting": "c2/m11", "cell": {"a": 3.728, "b": 9.664, "gamma": 101.12}, "columns": ["element", "x", "y", "height_Å", "moment_within_its_sphere_μB"], "atoms": [["Cr", 0.3327, 0.6655, -0.011, 2.94], ["Cr", 0.6673, 0.3345, 0.011, 2.94], ["Ir", 0.0, 0.0, 0.0, 0.01], ["Te", 0.2203, 0.4405, -1.679, -0.16], ["Te", 0.8893, 0.7787, -1.655, -0.12], ["Te", 0.5541, 0.1081, -1.593, -0.08], ["Te", 0.446, 0.8919, 1.593, -0.08], ["Te", 0.1106, 0.2213, 1.655, -0.12], ["Te", 0.7797, 0.5595, 1.679, -0.16]], "relaxed_in": "r²SCAN+rVV10"}, "bulk_crystal": {"cell": {"a": 13.497, "b": 3.91, "c": 8.896, "beta": 101.44}, "sites": [["Cr", "4i", 0.3294, 0, 0.6616], ["Ir", "2a", 0, 0, 0], ["Te", "4i", 0.0291, 0, 0.3054], ["Te", "4i", 0.3099, 0, 0.3532], ["Te", "4i", 0.3641, 0, 0.9728]], "relaxed_in": "r²SCAN+rVV10", "starting_structure": "a calculated one from the Alexandria database"}}, "ground_state": {"method": "r²SCAN+rVV10", "program": "dft", "energy_above_hull_meV_per_atom": 56, "magnetic_order": "antiferromagnetic"}, "notes_on_the_results": {"notes": ["The layer's energy falls unusually far as it relaxes. That may mean that its electrons have settled in another state than the crystal's, and then its values are false."]}, "run_times": {"this_property": ["r²SCAN+rVV10 single point, 11 runs (spin-polarised): from 19 s (9 atoms, 90 k-points, cell with vacuum) to 4.8 min (18 atoms, 504 k-points) on 16 vCPUs (AMD EPYC), summing to 38 min.", "r²SCAN+rVV10 relaxation in a fixed cell, 9 runs (9 atoms, 84 k-points, spin-polarised, cell with vacuum): from 32 s (5 steps) to 79 s (8 steps) on 16 vCPUs (AMD EPYC), summing to 6.8 min.", "r²SCAN+rVV10 single point with band energies (9 atoms, 90 k-points, bands at 123 k-points, spin-polarised, cell with vacuum): 40 s on 16 vCPUs (AMD EPYC).", "Together these used 12 vCPU-hours."]}}